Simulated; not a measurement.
{"formula": "TiW", "space_group": "P2_1/m", "property": "electric field gradients and quadrupole couplings", "method": {"name": "r²SCAN", "program": "dft", "known_error": "In our tests on 74 crystals, none a known magnet or with a U, 83 quadrupole couplings lay typically 10% from the measured ones, but small ones can be far off, and in four salts with nearly degenerate d orbitals Fe's Mössbauer splittings were mostly 1.6 to 3 times too large."}, "notes": ["The gradients are for atoms at rest. Vzz is the tensor's principal value of largest size. A coupling is the size of eQVzz/h, for the isotope's tabulated quadrupole moment Q (Stone, IAEA, INDC(NDS)-0833, 2021). A site's number counts its element's sites in the structure's order.", "Spin–orbit coupling is left out, which can move the gradients at and beside W. In our tests it moved some heavy elements' by next to nothing, and Bi's in Bi₂Se₃ by over half.", "We haven't compared a gradient at W1, W2 and W3 with measurement, so the known error doesn't cover it.", "The gradients are those of the magnetic state, whose order, uneven filling of the orbitals or slight distortion can give a site a gradient or an asymmetry that the structure's symmetry forbids. Where it makes a site's atoms differ, the largest is given. An NQR line leaves out the hyperfine field of that order, which would split it.", "The remaining notes are on the crystal's structure and ground state.", "r²SCAN can give a metal moments that are too large, or that the real one lacks, and can choose the wrong order."], "caution": "Some of these results are doubtful; see the notes after them.", "structure": {"cell": {"a": 6.355, "b": 4.496, "c": 6.967, "beta": 103.06}, "sites": [["Ti", "2e", 0.0347, 0.25, 0.1675], ["Ti", "2e", 0.5488, 0.25, 0.1689], ["Ti", "2e", 0.7066, 0.25, 0.8269], ["W", "2e", 0.2067, 0.25, 0.8255], ["W", "2e", 0.373, 0.25, 0.5013], ["W", "2e", 0.8783, 0.25, 0.5069]], "relaxed_in": "r²SCAN", "starting_structure": "a calculated one from the Open Quantum Materials Database"}, "values": {"sites": {"Ti1": {"Vzz_1e21_V_per_m2": -1.12, "asymmetry": 0.32, "Vzz_axis": "towards a neighbouring W", "isotope": "49Ti", "quadrupole_coupling_size_MHz": 6.69, "highest_NQR_line_MHz": 1.42}, "Ti2": {"Vzz_1e21_V_per_m2": -0.97, "asymmetry": 0.15, "Vzz_axis": "towards a neighbouring W", "isotope": "49Ti", "quadrupole_coupling_size_MHz": 5.81, "highest_NQR_line_MHz": 1.24}, "Ti3": {"Vzz_1e21_V_per_m2": -2.19, "asymmetry": 0.95, "Vzz_axis": "at 29° to its shortest bond (to W)", "isotope": "49Ti", "quadrupole_coupling_size_MHz": 13.1, "highest_NQR_line_MHz": 2.53}, "W1": {"Vzz_1e21_V_per_m2": -7.02, "asymmetry": 0.92}, "W2": {"Vzz_1e21_V_per_m2": 11.4, "asymmetry": 0.79}, "W3": {"Vzz_1e21_V_per_m2": 13.9, "asymmetry": 0.5}}}, "ground_state": {"method": "r²SCAN", "program": "dft", "energy_above_hull_meV_per_atom": 68, "magnetic_order": "antiferromagnetic"}, "notes_on_the_results": {"notes": ["At W1, W2 and W3, a coarser mesh of k-points may change the gradient by up to a quarter, or by 0.04 × 10²¹ V/m² where it is small.", "Where the asymmetry is near 1, Vzz's sign and axis say little.", "The remaining notes are on the crystal's structure and ground state.", "Another structure of this formula, one from OQMD in space group Cmmm, lies 22 meV per atom below the crystal."]}, "run_times": {"this_property": ["r²SCAN single point with electric field gradients, 2 runs (24 atoms, spin-polarised): 3.3 min (252 k-points) and 5.6 min (504 k-points) on 16 vCPUs (AMD EPYC)."]}}